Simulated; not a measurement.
{"formula": "KP", "space_group": "P2_12_12_1", "property": "electric field gradients and quadrupole couplings", "method": {"name": "r²SCAN+rVV10", "program": "dft", "known_error": "In our tests on 74 crystals, 83 quadrupole couplings of various elements lay typically 10% from the measured ones, and within 25% four times in five, though small ones can be far off."}, "notes": ["The gradients are for atoms at rest. Vzz is the tensor's principal value of largest size. A coupling is the size of eQVzz/h, for the isotope's tabulated quadrupole moment Q (Stone, IAEA, INDC(NDS)-0833, 2021). A site's number counts its element's sites in the structure's order.", "The remaining notes are on the crystal's structure and ground state.", "The gap in r²SCAN+rVV10 is typically 20 to 30% too narrow, by our tests."], "caution": "The crystal's structure or ground state is in some doubt; see the notes after the results.", "values": {"sites": {"K1": {"Vzz_1e21_V_per_m2": -1.73, "asymmetry": 0.54, "Vzz_axis": "at 57° to its shortest bond (to P)", "isotope": "39K", "quadrupole_coupling_size_MHz": 2.52, "highest_NQR_line_MHz": 1.32}, "K2": {"Vzz_1e21_V_per_m2": -2.45, "asymmetry": 0.73, "Vzz_axis": "towards a neighbouring P", "isotope": "39K", "quadrupole_coupling_size_MHz": 3.57, "highest_NQR_line_MHz": 1.94}, "P1": {"Vzz_1e21_V_per_m2": -11.3, "asymmetry": 0.71}, "P2": {"Vzz_1e21_V_per_m2": -10.8, "asymmetry": 0.67}}}, "structure": {"cell": {"a": 6.002, "b": 6.465, "c": 11.217}, "sites": [["K", "4a", 0.0995, 0.1185, 0.4146], ["K", "4a", 0.1697, 0.3409, 0.7782], ["P", "4a", 0.0932, 0.5796, 0.5278], ["P", "4a", 0.1705, 0.186, 0.1032]], "relaxed_in": "r²SCAN+rVV10", "starting_structure": "a measured one from the Crystallography Open Database"}, "ground_state": {"method": "r²SCAN+rVV10", "program": "dft", "energy_above_hull_meV_per_atom": 0, "magnetic_order": "none"}, "notes_on_the_results": {"notes": ["The remaining notes are on the crystal's structure and ground state.", "Only estimates put some other structures of this formula higher, so one may still be lower. They rest partly on stored DFT results in the DFT code's r²SCAN, shifted by a fit to the scale of the DFT code's r²SCAN+rVV10, and partly on a structure that a learned potential relaxed, and DFT didn't."]}, "run_times": {"this_property": ["r²SCAN+rVV10 single point with electric field gradients (16 atoms, 90 k-points): 9 s on 16 vCPUs (AMD EPYC)."]}}